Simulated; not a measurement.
{"formula": "Tl3SbS3", "space_group": "R3m", "property": "point defect", "of": {"defect": "interstitial H"}, "method": {"name": "DD-RSH-CAM supercell at one k-point, with the atoms held where r²SCAN+rVV10 left them after a search in PBEsol, and corrected for its size", "program": "VASP 6.6.1, with our DFT code for the band gap and the permittivities, and pydefect 0.10.1 for the correction", "known_error": "Hydrogen's levels were 0.13 eV from measured ones on average in eight semiconductors."}, "notes": ["Charges from +3 to −1 were calculated, in a supercell of 56 atoms whose images lie 12.1 Å apart. There, at one mean-value k-point, away from Γ, VASP relaxed 16 defect structures with PBEsol, and then, with r²SCAN+rVV10, the best at each charge that the defect held. A relaxation stops, often at its first step in the second functional, once it is predicted to gain under 4 meV more in the first or 8 meV in the second, and that gain is counted. One that runs out of steps may have up to 50 meV left. The size correction (after Kumagai and Oba) uses a static permittivity of 18 to 24 by axis.", "Only its likeliest places were calculated, so a lower one may have been missed. Only the nearest neighbours are listed, so longer bonds may be left out.", "The remaining notes are on the crystal's structure and ground state.", "The gap in r²SCAN+rVV10 is typically 20 to 30% too narrow, by our tests.", "With spin–orbit coupling a gap in r²SCAN+rVV10 is usually too narrow, so it needn't be nearer the real one than the gap without."], "structure": {"cell": {"a": 9.525, "c": 7.39}, "sites": [["Tl", "9b", 0.128, 0.872, 0], ["Sb", "3a", 0, 0, 0.5694], ["S", "9b", 0.13, 0.87, 0.411]], "relaxed_in": "r²SCAN+rVV10", "starting_structure": "a calculated one from the Materials Project"}, "values": {"host_band_gap_eV": 1.99, "stable_charges": [1, -1], "transition_levels": [{"charges": "+1/-1", "above_valence_band_eV": 1.51, "below_conduction_band_eV": 0.48}]}, "ground_state": {"method": "r²SCAN+rVV10", "program": "our DFT code", "energy_above_hull_meV_per_atom": 0, "magnetic_order": "none"}, "notes_on_the_results": {"notes": ["VASP then ran DD-RSH-CAM on three of the defect's structures and on the perfect cell, with the atoms held. Those are the states that were stable in r²SCAN or might become so, and the hybrid hasn't tested any other charge. The valence-band top is the perfect cell's highest level, moved by r²SCAN's step from its k-point to the true top, and the gap of 2.0 eV is DD-RSH-CAM's by our DFT code. These values leave out spin–orbit coupling, which narrows the ground state's gap by 0.32 eV. DD-RSH-CAM's share of exact exchange falls from 100% at short range to 11% at long range, which is the inverse of the crystal's electronic permittivity, and is half way between at 0.4 Å.", "As the Fermi level rises through the gap, the defect's charge goes from +1 to −1. (+1/−1) lies 1.51 eV above the valence-band top and 0.48 eV below the conduction-band bottom. It takes more than one electron at once (negative U), and there the charge 0 lies 0.46 eV higher by a hydrogen-like estimate.", "Counting from the valence-band top, the study from r²SCAN+rVV10's energies, in HSE06's gap of 1.9 eV, has (+1/−1) at 1.36 eV. That puts (+1/−1) 0.57 eV below HSE06's conduction-band bottom.", "At a charge of +1, it has 1 S at 1.36 Å. At a charge of −1, it has 3 Tl at 2.03 to 2.22 Å."]}, "run_times": {"this_property": ["Our DFT code, r²SCAN DFPT permittivity and Born charges with their ground state (7 atoms, 100 k-points, further k-points of its own for the field's response): 13 s on 16 vCPUs (AMD EPYC).", "Our DFT code, RPA@r²SCAN dielectric matrix at one q-point with its ground state (7 atoms, 4 k-points, 807 empty bands, 150 eV screening cutoff): 27 s on 16 vCPUs (Intel Xeon).", "Our DFT code, DD-RSH-CAM single point (7 atoms, 54 k-points): 38 s on 16 vCPUs (Intel Xeon).", "Our DFT code, DD-RSH-CAM's screened stand-in single point with band energies (7 atoms, 54 k-points, bands at 2 k-points): 63 s on 16 vCPUs (Intel Xeon).", "Our DFT code, r²SCAN single point, 2 runs (7 atoms): 7 s (54 k-points) and 9 s (6×6×6 k-mesh) on 4 vCPUs (AMD EPYC).", "Our DFT code, r²SCAN single point with band energies, 3 runs (7 atoms, 54 k-points): from 7 s (bands at 12 k-points) to 13 s (bands at 62 k-points) on 4 vCPUs (AMD EPYC), summing to 32 s.", "Our DFT code, HSE06 single point with band energies (7 atoms, 54 k-points, bands at 2 k-points): 30 s on 16 vCPUs (AMD EPYC).", "Our DFT code, r²SCAN single point with band energies (7 atoms, 100 k-points, bands at 4 k-points): 7 s on 4 vCPUs (AMD EPYC).", "Our DFT code, r²SCAN DFPT Γ-point phonons, permittivity and Born charges with their ground state (7 atoms, 100 k-points, further k-points of its own for the field's response): 26 s on 16 vCPUs (AMD EPYC).", "pydefect, finite-size charge corrections, 18 runs: 2 to 3 s each on 4 vCPUs (AMD EPYC), summing to 38 s.", "Its runs, timed or not, include those on the perfect crystal, and the semilocal search for the defect's structures."]}}